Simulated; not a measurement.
{"formula": "La6ScAg5", "space_group": "Cmmm", "property": "relaxed structure and formation energy", "method": {"name": "r²SCAN", "program": "dft", "known_error": "On alloys and other crystals with few anions or none in our tests, it missed measured formation enthalpies by 0.05 eV per atom and volumes by 1.5% on average. Its competing phases and elements may have used any of our builds. Put on one zero, their energies agreed within 0.13 meV per atom in nine of ten, but about one magnetic run in fifty ended in another state."}, "notes": ["A learned potential took the relaxation's first steps, and DFT finished it. No distortion of lower symmetry was looked for, except any that an order of spins or orbitals brings, so the crystal may be unstable against one.", "The hull is built from a list of measured and predicted phases of these elements, in the same method. Most of those were relaxed by a learned potential and then loosely by DFT, which in a few left the potential's cell as it was.", "In our tests the cohesive energies of 22 transition metals missed by 0.4 eV per atom on average, and a compound carries its elements' errors in proportion.", "The states at the Fermi level are averaged over about 0.1 eV.", "A label such as La1 counts that element's sites, in the structure's order.", "The formation energy is relative to double hcp La, hcp Sc (ferromagnetic in r²SCAN, unlike the real metal; the moments lower that metal by about 40 meV per Sc atom) and fcc Ag.", "Our list of phases has no other structure of this formula, so none was compared."], "structure": {"cell": {"a": 5.34, "b": 16.53, "c": 7.675}, "sites": [["La", "4k", 0, 0, 0.2713], ["La", "8n", 0, 0.3253, 0.2432], ["Sc", "2b", 0.5, 0, 0], ["Ag", "2c", 0.5, 0, 0.5], ["Ag", "4i", 0, 0.1413, 0], ["Ag", "4j", 0, 0.1681, 0.5]], "relaxed_in": "r²SCAN", "before_relaxation": {"source": "a calculated one from the Alexandria database", "space_group": "Cmmm", "cell": {"a": 5.411, "b": 16.498, "c": 7.641}, "sites": [["La", "4k", 0, 0, 0.2662], ["La", "8n", 0, 0.3267, 0.2449], ["Sc", "2b", 0.5, 0, 0], ["Ag", "2c", 0.5, 0, 0.5], ["Ag", "4i", 0, 0.1465, 0], ["Ag", "4j", 0, 0.1675, 0.5]]}}, "values": {"formation_energy_eV_per_atom": -0.176, "energy_above_hull_meV_per_atom": 50, "cohesive_energy_eV_per_atom": 3.67, "band_gap_eV": 0.0, "states_at_fermi_level_per_eV_per_atom": 0.76, "unenhanced_sommerfeld_coefficient_mJ_per_K2_per_mol_of_atoms": 1.8, "density_g_per_cm3": 6.95, "volume_Å3_per_atom": 28.23, "magnetic_order": "none", "dimensions_of_bonding": 3, "is_polar": false, "nearest_neighbours_Å": {"La–Ag": 3.13, "La–Sc": 3.39}, "neighbours": {"La1": "6 Ag (2 at 3.13, 2 at 3.20 and 2 at 3.29 Å), 2 Sc at 3.39 Å and 5 La (1 at 3.51 and 4 at 3.94 Å)", "La2": "7 Ag at 3.26 to 3.57 Å, 1 Sc at 3.44 Å and 6 La (2 at 3.65, 1 at 3.73 and 3 at 3.94 Å)", "Sc": "8 La (4 at 3.39 and 4 at 3.44 Å) and 6 Ag (4 at 3.55 and 2 at 3.84 Å)", "Ag1": "8 La (4 at 3.20 and 4 at 3.50 Å), 2 Sc at 3.84 Å and 4 Ag at 3.85 Å", "Ag2": "8 La (2 at 3.13, 4 at 3.30 and 2 at 3.57 Å) and 2 Sc at 3.55 Å", "Ag3": "8 La (2 at 3.26, 2 at 3.29 and 4 at 3.32 Å)"}, "shortest_distances_of_other_pairs_Å": {"Ag–Ag": 3.8}, "lowest_mixture_of_other_formulas": [{"formula": "LaAg", "space_group": "Pnma", "share_of_atoms": 0.5, "formation_energy_eV_per_atom": -0.268, "structure_is_by_analogy": true}, {"formula": "La2Ag", "space_group": "Pnma", "share_of_atoms": 0.375, "formation_energy_eV_per_atom": -0.181, "structure_is_by_analogy": true}, {"formula": "Sc2Ag", "space_group": "Fd-3m", "share_of_atoms": 0.125, "formation_energy_eV_per_atom": -0.195, "structure_is_from": "Alexandria"}], "energy_above_that_mixture_meV_per_atom": 50}, "notes_on_the_results": {"notes": ["No lower state came from starting with parallel or opposed spins."]}, "run_times": {"relaxation_and_ground_state": ["The learned potential PET-MAD, first guess at the structure, which DFT may not use (12 atoms): 11 s on 4 vCPUs (Intel Xeon).", "r²SCAN single point, 5 runs (12 atoms): from 19 s (120 k-points, light settings) to 39 s (36 k-points, spin-polarised) on 4 vCPUs (AMD EPYC), summing to 2.1 min.", "r²SCAN single point, 8 runs: from 9 s (12 atoms, 120 k-points, spin-polarised, light settings) to 63 s (24 atoms, 96 k-points, spin-polarised, light settings) on 16 vCPUs (AMD EPYC), summing to 3.9 min.", "r²SCAN relaxation, 3 runs (12 atoms, 144 k-points): from 11 s (2 steps) to 63 s (spin-polarised, 7 steps) on 16 vCPUs (AMD EPYC), summing to 2.0 min.", "r²SCAN single point with band energies (12 atoms, 144 k-points, bands at 116 k-points): 17 s on 16 vCPUs (AMD EPYC).", "Together these used 1.8 vCPU-hours."]}}